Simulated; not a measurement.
{"material": "amorphous SiO₂/largely crystalline HfO₂ with an oxide layer of Be, at 10.9×10¹⁴ cations/cm²", "family": "thinner and thicker dipole layers between amorphous silica and largely crystalline hafnia", "design": {"dopant": "Be", "codopant": null, "share": 50, "cations": 12}, "added_cations_1e14_per_cm2": {"Be": 10.88}, "method": "Learned potentials made this structure. NEP89 quenched the two films, and PET-MAD relaxed them, and then, with every mass set to 25 u, melted the middle of the stack at 5000 K, held it at 3200 K for 4.5 ps, cooled it to 1400 K in 9 ps and then to 100 K, and relaxed it. r²SCAN at 500 eV (PAW, Γ point, dipole correction) then relaxed it for up to 12 steps, towards 0.12 eV/Å. Atoms tagged 0 stayed where the potentials put them, and those tagged 2 moved as one body. The undoped stacks' and crystalline oxides' values were calculated beforehand in the DFT code, with the same PAW files. A threshold shift is the vacuum step of a blank, which is the same stack with a layer of HfO₂, less this stack's. The blank's layer has as many cations as this one. What HSE06 adds to the blank is taken from a blank with eight. No cell was tested for whether bonds still join the silica to the hafnia.", "check_against_measurements": "At this dose the method failed its check. With La, Al and Y, mean shifts from the blank were 0.37 V off, where predicting no shift gives 0.29, though the three came out in the measured order. From the stack with no layer, which wasn't the check's zero, they were 0.20 V off. The measured values were interpolated or scaled from other doses, and the other elements and quantities are unchecked at this one. No measured shift was compared for Be.", "limits": "There is no silicon channel, gate metal or fixed charge, and the layer was put at the interface by hand. The potentials have no explicit long-range electrostatics. PET-MAD's energies favour large dipoles more than r²SCAN's do, so it probably exaggerates differences between layers. The slab's free faces can set its gap. The melt's height is fixed by an assumed volume for each oxide, which the added thickness mostly repeats.", "note": "This is one small glass. Its step scatters from glass to glass by 0.6 to 1.2 V, depending on the layer, so only the mean of many is a prediction. A state's shares are as the DFT code divides it among the atoms, and another division would give other shares.", "zero_of_the_shifts": "The blank only adds HfO₂ to HfO₂, which should shift nothing, yet its vacuum step lies 0.41 ± 0.05 V from that of the stack with no layer, for an unknown cause. So the zero of these shifts is unsure by about that much, and those from the blank were mostly more negative than the measured ones. This layer's mean shift is negative from the blank and positive from the stack with no layer, so the calculation doesn't show which way it moves a threshold.", "threshold_shift_of_all_cells_V": {"mean": -0.054, "standard_error": 0.084, "cells": 128, "mean_from_the_stack_with_no_layer": 0.356}, "r2SCAN": {"vacuum_step_hafnia_less_silica_eV": -1.378, "slab_gap_eV": 4.28, "highest_filled_state_shares": {"O": 0.96, "Si": 0.0, "Hf": 0.04, "Be": 0.0}, "lowest_empty_state_shares": {"O": 0.41, "Si": 0.01, "Hf": 0.57, "Be": 0.01}, "threshold_shift_V": -0.598, "largest_force_left_eV_per_angstrom": 0.094, "dopants": {"Be": {"effective_coordination_number": 3.36, "oxygen_bond_angstrom": 1.594, "share_of_its_oxygens_on_Si": 0.68, "share_of_its_oxygens_on_Hf": 0.48}}, "Si_O_Si_bridges": 37, "oxygens_on_one_Si": 22, "O_O_bonds": 0}, "structure_from_the_learned_potentials": {"cell_angstrom": [10.5, 10.5, 28.0], "elements": "O O Si O Si O O O O O Si Si O O O O O O O Si O O Si O O O O O Si O O O O Si O Si O Si O O Si O O O Si O O O Si O Si Si Si Si Si O O O O O O O O O Si Si Si Si O Si O Si Hf O O O Hf Hf O O O O O O Hf Hf O O O O O O O O O O O O O O O Hf Hf O O Hf Hf O O Hf Hf O O O Hf O O Hf Hf Hf O Hf O O O O O Hf O O Hf Hf O Hf O O O O Hf Hf O O Hf Hf Be O O O Be Be O Be O O O O Be O Be O Be O Be Be Be Be Be O", "tags": "000100110111100000111011001101010000010101100100101111111100111110000000112212212121222121111221222222112111122221221122112121122211211112121112111111111111111111111111", "positions_angstrom": [[3.497, 2.172, 6.191], [4.709, 10.22, 8.518], [0.591, 2.062, 8.553], [7.421, 2.54, 9.319], [2.102, 1.363, 6.201], [1.678, 7.81, 5.093], [0.775, 2.182, 10.152], [3.614, 6.944, 13.246], [9.574, 1.588, 8.209], [8.754, 0.332, 10.308], [6.055, 3.379, 9.08], [10.139, 5.912, 11.893], [5.47, 3.69, 10.527], [1.025, 2.388, 5.536], [9.637, 4.157, 6.284], [4.038, 8.484, 5.745], [7.383, 0.137, 8.16], [5.687, 0.768, 6.351], [7.891, 5.862, 15.278], [4.607, 7.197, 14.459], [9.868, 6.394, 10.408], [10.448, 8.305, 8.826], [4.874, 10.035, 10.17], [1.023, 2.363, 12.703], [1.365, 6.654, 7.474], [8.922, 6.267, 7.904], [8.062, 8.202, 9.753], [2.245, 7.648, 9.75], [2.509, 8.99, 5.851], [8.424, 9.107, 12.257], [2.26, 10.498, 5.326], [4.378, 0.672, 11.182], [4.19, 7.248, 8.122], [8.236, 1.189, 9.028], [9.948, 6.637, 5.558], [6.011, 10.142, 7.492], [7.526, 5.428, 5.864], [3.838, 7.243, 9.728], [5.747, 3.474, 6.266], [6.53, 1.914, 12.493], [4.978, 2.168, 6.805], [3.604, 7.514, 15.786], [5.293, 0.086, 13.699], [4.911, 2.234, 8.448], [9.001, 5.64, 6.413], [8.722, 5.904, 12.694], [5.216, 6.1, 6.226], [1.629, 1.094, 7.75], [1.321, 3.184, 11.302], [0.963, 3.523, 7.913], [8.474, 5.037, 14.037], [9.264, 7.263, 9.163], [7.674, 2.271, 13.638], [4.109, 0.733, 14.638], [2.112, 8.226, 15.836], [4.181, 5.919, 10.468], [5.871, 8.175, 14.509], [2.659, 3.902, 11.035], [6.573, 4.87, 8.319], [2.074, 9.091, 7.404], [7.747, 1.606, 15.079], [6.423, 10.043, 10.865], [0.104, 4.323, 11.759], [0.974, 7.004, 15.947], [7.966, 9.473, 10.797], [6.244, 4.941, 6.712], [4.938, 7.596, 6.754], [1.471, 7.997, 8.399], [6.199, 8.6, 7.026], [1.042, 6.544, 5.875], [1.518, 5.007, 5.591], [0.704, 3.779, 6.31], [9.75, 9.208, 18.721], [4.463, 2.54, 19.148], [6.232, 6.379, 21.092], [9.732, 3.856, 20.902], [6.187, 3.634, 18.794], [7.982, 5.264, 21.384], [7.978, 9.143, 22.838], [9.109, 7.738, 17.409], [6.232, 3.855, 20.9], [5.929, 4.447, 16.995], [2.732, 6.379, 21.093], [4.36, 2.294, 15.016], [4.481, 5.265, 21.384], [0.98, 0.016, 21.37], [7.985, 6.704, 22.904], [8.166, 10.389, 18.987], [9.731, 1.136, 21.084], [2.795, 1.787, 17.478], [7.973, 4.613, 19.196], [9.163, 2.201, 12.947], [0.785, 7.709, 18.598], [4.479, 9.144, 22.842], [4.482, 6.703, 22.907], [9.334, 2.369, 17.639], [6.229, 9.107, 20.888], [4.48, 3.89, 22.853], [9.732, 6.382, 21.082], [4.48, 1.448, 22.898], [9.732, 9.11, 20.886], [6.232, 7.854, 22.474], [7.867, 7.912, 15.888], [3.779, 7.455, 18.522], [2.732, 9.105, 20.887], [4.502, 6.099, 17.416], [9.884, 3.98, 18.796], [0.94, 2.555, 18.988], [9.41, 8.195, 14.489], [0.98, 5.264, 21.383], [9.732, 7.852, 22.469], [0.982, 3.89, 22.855], [0.981, 1.448, 22.9], [6.46, 1.81, 17.817], [2.732, 7.853, 22.475], [2.731, 1.131, 21.082], [0.94, 10.349, 19.169], [4.046, 4.112, 14.447], [9.732, 2.598, 22.482], [6.231, 2.597, 22.48], [2.879, 4.726, 16.916], [0.797, 1.325, 17.424], [7.98, 3.89, 22.856], [6.327, 6.923, 16.918], [2.73, 3.855, 20.899], [4.155, 10.18, 19.145], [0.919, 2.734, 15.981], [4.48, 0.015, 21.368], [0.977, 6.703, 22.904], [6.231, 1.131, 21.086], [8.072, 0.894, 17.002], [2.707, 3.585, 18.809], [7.981, 1.448, 22.902], [2.491, 8.817, 18.872], [10.214, 5.269, 17.225], [4.541, 5.013, 19.158], [2.236, 4.92, 14.141], [0.98, 9.143, 22.84], [1.019, 4.627, 15.825], [7.981, 0.018, 21.369], [4.657, 3.993, 12.67], [4.652, 10.425, 15.983], [4.559, 0.971, 17.801], [2.731, 2.597, 22.478], [5.602, 0.56, 12.201], [1.135, 4.969, 19.328], [7.383, 3.883, 13.767], [0.08, 10.344, 13.254], [0.341, 7.614, 14.314], [6.572, 5.552, 16.106], [0.736, 6.678, 12.88], [1.489, 10.098, 13.833], [9.902, 10.374, 16.971], [7.171, 9.753, 16.015], [1.596, 8.643, 14.357], [2.136, 9.412, 16.897], [9.417, 9.283, 13.341], [5.153, 5.714, 15.025], [5.673, 3.113, 11.926], [4.495, 8.512, 10.481], [4.085, 4.523, 11.029], [9.951, 4.38, 14.343], [10.294, 3.362, 13.128], [0.021, 6.868, 17.441], [10.4, 1.253, 12.805], [2.263, 6.23, 13.213], [5.863, 9.719, 15.026], [2.626, 0.49, 14.179]]}, "structure_after_r2SCAN": {"cell_angstrom": [10.5, 10.5, 28.0], "elements": "O O Si O Si O O O O O Si Si O O O O O O O Si O O Si O O O O O Si O O O O Si O Si O Si O O Si O O O Si O O O Si O Si Si Si Si Si O O O O O O O O O Si Si Si Si O Si O Si Hf O O O Hf Hf O O O O O O Hf Hf O O O O O O O O O O O O O O O Hf Hf O O Hf Hf O O Hf Hf O O O Hf O O Hf Hf Hf O Hf O O O O O Hf O O Hf Hf O Hf O O O O Hf Hf O O Hf Hf Be O O O Be Be O Be O O O O Be O Be O Be O Be Be Be Be Be O", "tags": "000100110111100000111011001101010000010101100100101111111100111110000000112212212121222121111221222222112111122221221122112121122211211112121112111111111111111111111111", "positions_angstrom": [[3.497, 2.172, 6.191], [4.709, 10.22, 8.518], [0.591, 2.062, 8.553], [7.415, 2.541, 9.332], [2.102, 1.363, 6.201], [1.678, 7.81, 5.093], [0.797, 2.111, 10.14], [3.373, 6.701, 13.158], [9.574, 1.588, 8.209], [8.719, 0.316, 10.317], [6.041, 3.378, 9.096], [9.935, 5.762, 11.844], [5.407, 3.64, 10.541], [1.025, 2.388, 5.536], [9.637, 4.157, 6.284], [4.038, 8.484, 5.745], [7.383, 0.137, 8.16], [5.687, 0.768, 6.351], [7.638, 5.654, 15.182], [4.363, 6.944, 14.371], [9.779, 6.369, 10.395], [10.448, 8.305, 8.826], [4.817, 9.975, 10.148], [0.862, 2.26, 12.692], [1.365, 6.654, 7.474], [8.922, 6.267, 7.904], [8.033, 8.215, 9.696], [2.241, 7.634, 9.746], [2.509, 8.99, 5.851], [8.267, 9.042, 12.232], [2.26, 10.498, 5.326], [4.252, 0.568, 11.163], [4.19, 7.248, 8.122], [8.236, 1.189, 9.028], [9.948, 6.637, 5.558], [6.011, 10.142, 7.492], [7.526, 5.428, 5.864], [3.821, 7.19, 9.718], [5.747, 3.474, 6.266], [6.368, 1.744, 12.446], [4.978, 2.168, 6.805], [3.358, 7.244, 15.701], [5.144, -0.125, 13.638], [4.911, 2.234, 8.448], [9.001, 5.64, 6.413], [8.49, 5.721, 12.596], [5.216, 6.1, 6.226], [1.629, 1.094, 7.75], [1.205, 3.122, 11.325], [0.963, 3.523, 7.913], [8.251, 4.856, 13.943], [9.245, 7.276, 9.146], [7.512, 2.071, 13.586], [3.926, 0.482, 14.56], [1.879, 7.972, 15.755], [4.135, 5.834, 10.414], [5.623, 7.924, 14.422], [2.494, 3.962, 11.136], [6.573, 4.87, 8.319], [2.074, 9.091, 7.404], [7.561, 1.379, 15.009], [6.36, 10.031, 10.803], [-0.117, 4.171, 11.673], [0.728, 6.76, 15.848], [7.895, 9.458, 10.763], [6.244, 4.941, 6.712], [4.938, 7.596, 6.754], [1.471, 7.997, 8.399], [6.199, 8.6, 7.026], [1.042, 6.544, 5.875], [1.518, 5.007, 5.591], [0.704, 3.779, 6.31], [9.478, 8.91, 18.632], [4.189, 2.241, 19.051], [5.948, 6.044, 21.001], [9.448, 3.521, 20.811], [5.912, 3.345, 18.693], [7.698, 4.928, 21.293], [7.694, 8.808, 22.747], [8.846, 7.443, 17.322], [5.948, 3.519, 20.81], [5.692, 4.176, 16.885], [2.447, 6.043, 21.003], [4.177, 2.022, 15.011], [4.197, 4.929, 21.293], [0.696, -0.319, 21.279], [7.701, 6.369, 22.813], [7.884, 10.077, 18.895], [9.447, 0.8, 20.993], [2.514, 1.495, 17.395], [7.694, 4.311, 19.113], [9.0, 2.022, 12.891], [0.526, 7.42, 18.492], [4.195, 8.808, 22.751], [4.198, 6.368, 22.816], [9.061, 2.089, 17.565], [5.945, 8.772, 20.798], [4.196, 3.555, 22.762], [9.448, 6.046, 20.991], [4.195, 1.113, 22.808], [9.448, 8.775, 20.796], [5.948, 7.518, 22.384], [7.612, 7.666, 15.811], [3.494, 7.153, 18.442], [2.447, 8.769, 20.797], [4.26, 5.83, 17.332], [9.608, 3.7, 18.703], [0.663, 2.27, 18.903], [9.197, 7.994, 14.43], [0.696, 4.929, 21.292], [9.448, 7.516, 22.378], [0.698, 3.555, 22.764], [0.697, 1.112, 22.81], [6.186, 1.523, 17.73], [2.447, 7.518, 22.384], [2.446, 0.796, 20.992], [0.659, 10.051, 19.092], [3.825, 3.843, 14.457], [9.447, 2.262, 22.391], [5.947, 2.261, 22.39], [2.656, 4.424, 16.802], [0.523, 1.05, 17.346], [7.696, 3.554, 22.766], [6.079, 6.673, 16.854], [2.446, 3.519, 20.808], [3.882, 9.89, 19.05], [0.641, 2.475, 15.907], [4.196, -0.32, 21.278], [0.692, 6.368, 22.814], [5.947, 0.796, 20.995], [7.81, 0.618, 16.936], [2.44, 3.285, 18.718], [7.697, 1.113, 22.812], [2.225, 8.528, 18.787], [9.968, 4.995, 17.131], [4.278, 4.711, 19.059], [2.028, 4.653, 14.086], [0.696, 8.807, 22.75], [0.778, 4.361, 15.748], [7.697, -0.318, 21.278], [4.49, 3.782, 12.691], [4.394, 10.114, 15.89], [4.281, 0.684, 17.713], [2.447, 2.262, 22.388], [5.462, 0.424, 12.179], [0.869, 4.668, 19.23], [7.191, 3.678, 13.692], [-0.092, 10.194, 13.248], [0.12, 7.388, 14.265], [6.32, 5.321, 16.023], [0.524, 6.454, 12.875], [1.317, 9.872, 13.757], [9.635, 10.091, 16.899], [6.925, 9.508, 15.915], [1.384, 8.426, 14.287], [1.898, 9.153, 16.822], [9.242, 9.141, 13.341], [4.916, 5.475, 14.954], [5.544, 2.981, 11.917], [4.505, 8.438, 10.471], [3.984, 4.471, 11.049], [9.727, 4.207, 14.252], [10.08, 3.211, 13.038], [-0.24, 6.592, 17.344], [10.264, 1.106, 12.792], [2.046, 5.943, 13.148], [5.638, 9.452, 14.938], [2.462, 0.272, 14.033]]}, "run_times": ["melt and quench of 2 cells with the learned potential PET-MAD, 64 runs (168 atoms): 2,757 to 4,748 s each on 4 vCPUs (AMD EPYC, Intel Xeon).", "r²SCAN relaxation, 128 runs (168 atoms): 110 to 756 s each on 16 vCPUs (AMD EPYC, Intel Xeon).", "HSE06 single point, 4 runs (168 atoms): 396 to 638 s each on 16 vCPUs (AMD EPYC, Intel Xeon)."]}